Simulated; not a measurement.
{"formula": "BiMnO(AsO4)", "space_group": "P-1", "property": "band gap", "method": {"name": "HSE06, without phonons or spin–orbit coupling, but for the values that name the coupling", "program": "dft", "known_error": "In our tests on 44 magnetic insulators of 3d metals, HSE06 missed the measured gap, mostly an edge of absorption, by 0.7 eV on average, and was usually too wide."}, "notes": ["Whether the gap is direct is judged in the zone of the magnetic cell, which is twice as large as the crystal's primitive cell and folds its bands.", "Excitations within a partly filled d shell can absorb light far below this gap.", "That is with the moments along c, and is only an estimate, since a magnet's band edges may be other states in the two methods.", "The remaining notes are on the crystal's structure and ground state.", "r²SCAN+U can choose the wrong magnetic order, or give one to a crystal that really has none."], "caution": "The crystal's structure or ground state is in some doubt; see the notes after the results.", "values": {"band_gap_eV": 3.62, "gap_type": "direct", "least_direct_gap_eV": 3.62, "band_gap_with_spin_orbit_eV": 3.39, "sizes_of_the_largest_moments_within_atomic_spheres_μB": {"Mn": 4.23}}, "structure": {"cell": {"a": 5.383, "b": 6.922, "c": 6.917, "alpha": 109.42, "beta": 96.45, "gamma": 109.05}, "sites": [["Bi", "2i", 0.0881, 0.027, 0.2565], ["Mn", "2i", 0.3269, 0.7159, 0.8669], ["As", "2i", 0.3489, 0.6193, 0.3224], ["O", "2i", 0.0967, 0.3752, 0.2828], ["O", "2i", 0.2218, 0.7245, 0.1637], ["O", "2i", 0.2637, 0.0469, 0.003], ["O", "2i", 0.3679, 0.407, 0.7397], ["O", "2i", 0.429, 0.7917, 0.5819]], "relaxed_in": "r²SCAN+U (U = 1.7 eV on Mn)", "starting_structure": "a calculated one from the Materials Project"}, "ground_state": {"method": "r²SCAN+U", "program": "dft", "energy_above_hull_meV_per_atom": 0, "band_gap_eV": 2.73, "band_gap_with_spin_orbit_eV": 2.49, "magnetic_order": "antiferromagnetic"}, "notes_on_the_results": {"notes": ["The gap with spin–orbit coupling is HSE06's, less the 0.23 eV that the coupling takes from the gap in r²SCAN+U on this structure.", "The remaining notes are on the crystal's structure and ground state.", "The ground state's band edges weren't searched for again with spin–orbit coupling, so its gap with that may be too wide."]}, "run_times": {"this_property": ["HSE06 single point with band energies (32 atoms, 18 k-points, bands at 3 k-points, spin-polarised): 2.2 min on 16 vCPUs (Intel Xeon)."]}}